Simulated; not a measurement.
{"formula": "LiGe3SbTe5", "space_group": "R3m", "property": "Mössbauer parameters", "of": {"nucleus": "121Sb"}, "method": {"name": "r²SCAN+rVV10", "program": "dft", "known_error": "In our tests its isomer shifts missed 16 measured ones by 0.5 mm/s on average, and its quadrupole couplings missed 83 measured ones of various elements, three of them Sb's, by 10% in the median."}, "notes": ["The parameters are for atoms at rest. Velocities are for the γ ray of 37.13 keV. The coupling is eQVzz, for the ground level's tabulated quadrupole moment Q of −543 mb (Stone, IAEA, INDC(NDS)-0833, 2021).", "The isomer shift is against InSb, from the density at the nucleus by a straight line that is fitted to the measured shifts of 16 sites. In our tests that line put InSb itself at +0.47 mm/s, and not at zero. How well it ranks similar crystals hasn't been tested.", "Spin–orbit coupling is left out, which can move the gradients at and beside Sb and Te. In our tests it moved some heavy elements' by next to nothing, and Bi's in Bi₂Se₃ by over half.", "The remaining notes are on the crystal's structure and ground state.", "Without spin–orbit coupling, a narrow gap in r²SCAN+rVV10 of a compound of Sb, Te, Hg or Tl can be too wide as well as too narrow.", "With spin–orbit coupling a gap in r²SCAN+rVV10 is usually too narrow, so it needn't be nearer the real one than the gap without."], "structure": {"cell": {"a": 4.221, "c": 53.179}, "sites": [["Li", "3a", 0, 0, 0], ["Ge", "3a", 0, 0, 0.1959], ["Ge", "3a", 0, 0, 0.397], ["Ge", "3a", 0, 0, 0.7962], ["Sb", "3a", 0, 0, 0.6009], ["Te", "3a", 0, 0, 0.1018], ["Te", "3a", 0, 0, 0.3032], ["Te", "3a", 0, 0, 0.5013], ["Te", "3a", 0, 0, 0.7025], ["Te", "3a", 0, 0, 0.9003]], "relaxed_in": "r²SCAN+rVV10", "starting_structure": "a calculated one from the Materials Project"}, "values": {"sites": {"Sb": {"isomer_shift_mm_per_s": -6.6, "quadrupole_coupling_mm_per_s": -1.43, "Vzz_1e21_V_per_m2": 3.25, "asymmetry": 0, "Vzz_axis": "along c"}}}, "ground_state": {"method": "r²SCAN+rVV10", "program": "dft", "energy_above_hull_meV_per_atom": 33, "magnetic_order": "none"}, "notes_on_the_results": {"notes": ["By Löwdin's projections, Sb's valence shell holds 1.94 s and 2.70 p electrons, of which the p orbital along the axis of Vzz holds 0.88 electrons, and the two across it 0.91 each on average. These counts move charge from anions to cations, so they compare only between sites with like neighbours, and to about 0.03 electron. In our tests an imbalance of under 0.2 electron followed the gradient poorly. In a few test crystals an s electron was worth about −19 mm/s of shift, and a p electron +1."]}, "run_times": {"this_property": ["r²SCAN+rVV10 single point with electric field gradients (10 atoms, 169 k-points): 41 s on 4 vCPUs (Intel Xeon).", "r²SCAN+rVV10 single point (10 atoms, 169 k-points): 60 s on 4 vCPUs (Intel Xeon).", "Together these used 6.7 vCPU-minutes."]}}